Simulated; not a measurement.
{"series": "Capture at the levels of B_Si–Sn_Si in α-quartz SiO₂", "what_changes": "the charge", "about": "These values are gathered from the members' own records, and the series may have further members that aren't given here. A pair of members is compared in the methods that have both. The methods disagree on it if two put it in opposite orders, each by more than any stated margin, and it's otherwise too close to tell if one is within that margin. Signs are counted likewise. A percentage is null where the mean size is within the margin. Agreement between methods doesn't show that they're right.", "quantities": [{"quantity": "the level above the valence band, in eV", "methods_and_checks": ["DFT, in supercells of 120 to 224 sites, with the screened hybrid HSE06, r²SCAN with 1/ε∞ of exact exchange (DD-r²SCAN), the middle-range hybrid HISS and plain r²SCAN. Each has its own band edges and its own curves, along the line between the two charges' minima. A small v is a vacancy. HSE06's levels passed their lab check, missing 55 measured ones, mostly in Si, Ge and GaN, by 0.13 eV on average (10% of the gap), while HISS's and r²SCAN's failed it. HSE06's differences within a host missed by 0.14 eV, nearly their own mean size, its only three in oxides were about 0.4 eV too shallow, and no gate oxide or silicon nitride was checked."], "members": [{"member": "(+1/0)", "note": "Its own record has further notes. It's outside the gap in r²SCAN. The search for starts, in HSE06 or r²SCAN, met a state well under its own lowest B_Si–Sn_Si(+1), at this charge or another, in which the host had rearranged further or another defect had formed. That state wasn't taken as a start.", "HSE06": 0.25, "DD-r²SCAN": 1.85, "HISS": 0.71}, {"member": "(0/-1)", "note": "Its own record has further notes.", "HSE06": 1.96, "DD-r²SCAN": 3.62, "HISS": 2.46, "r²SCAN": 1.24}, {"member": "(-1/-2)", "note": "-2 is never the stable charge. Its own record has further notes.", "HSE06": 7.05, "DD-r²SCAN": 8.9, "HISS": 7.97, "r²SCAN": 6.06}, {"member": "(-2/-3)", "note": "-2 is never the stable charge. Its own record has further notes.", "HSE06": 6.75, "DD-r²SCAN": 8.65, "HISS": 7.58, "r²SCAN": 5.87}]}, {"quantity": "the mean of the two charges' relaxation energies, in eV", "methods_and_checks": ["DFT, in supercells of 120 to 224 sites, with the screened hybrid HSE06, r²SCAN with 1/ε∞ of exact exchange (DD-r²SCAN), the middle-range hybrid HISS and plain r²SCAN. Each has its own band edges and its own curves, along the line between the two charges' minima. A small v is a vacancy. These missed their lab check: 20 in HSE06, mostly in GaN, were too large by 0.17 eV on average (53% of their mean), as an offset and not a factor, though changes within a host were good to 28%."], "members": [{"member": "(+1/0)", "note": "Its own record has further notes. HSE06's, HISS's and r²SCAN's rest on an extended curve.", "HSE06": 1.31, "DD-r²SCAN": 1.87, "HISS": 1.9}, {"member": "(0/-1)", "note": "Its own record has further notes. r²SCAN's rests on an extended curve.", "HSE06": 1.33, "DD-r²SCAN": 1.55, "HISS": 1.42}, {"member": "(-1/-2)", "note": "-2 is never the stable charge. Its own record has further notes. HSE06's rests on an extended curve. In r²SCAN the relaxation energy of B_Si–Sn_Si(-2) is from a calculated point that the curves leave out, where the carrier has partly spread.", "HSE06": 2.16, "DD-r²SCAN": 2.47, "HISS": 2.39, "r²SCAN": 2.01}, {"member": "(-2/-3)", "note": "-2 is never the stable charge. Its own record has further notes.", "HSE06": 1.52, "DD-r²SCAN": 1.66, "HISS": 1.65, "r²SCAN": 1.42}]}, {"quantity": "the classical barrier to capturing an electron, in eV, where the level is in the gap and the curves give one under 2.5", "methods_and_checks": ["DFT, in supercells of 120 to 224 sites, with the screened hybrid HSE06, r²SCAN with 1/ε∞ of exact exchange (DD-r²SCAN), the middle-range hybrid HISS and plain r²SCAN. Each has its own band edges and its own curves, along the line between the two charges' minima. A small v is a vacancy. These missed their lab check: half of 16 in HSE06 were 0.12 to 2.3 eV where the measured activation energy is under 0.09, so a high one doesn't show that the real capture is slow."], "members": [{"member": "(+1/0)", "note": "Its own record has further notes. HSE06's is over 2.5."}, {"member": "(0/-1)", "note": "Its own record has further notes. HSE06's is over 2.5."}, {"member": "(-1/-2)", "note": "-2 is never the stable charge. Its own record has further notes.", "DD-r²SCAN": 0.06}, {"member": "(-2/-3)", "note": "-2 is never the stable charge. Its own record has further notes.", "HSE06": 0.04, "DD-r²SCAN": 0.01, "HISS": 0.01, "r²SCAN": 0.09}]}, {"quantity": "the classical barrier to capturing a hole, in eV, where the level is in the gap and the curves give one under 2.5", "methods_and_checks": ["DFT, in supercells of 120 to 224 sites, with the screened hybrid HSE06, r²SCAN with 1/ε∞ of exact exchange (DD-r²SCAN), the middle-range hybrid HISS and plain r²SCAN. Each has its own band edges and its own curves, along the line between the two charges' minima. A small v is a vacancy. These missed their lab check: half of 16 in HSE06 were 0.12 to 2.3 eV where the measured activation energy is under 0.09, so a high one doesn't show that the real capture is slow."], "members": [{"member": "(+1/0)", "note": "Its own record has further notes. HSE06's, DD-r²SCAN's and HISS's rest on an extended curve.", "DD-r²SCAN": 0.0}, {"member": "(0/-1)", "note": "Its own record has further notes. DD-r²SCAN's, HISS's and r²SCAN's rest on an extended curve.", "r²SCAN": 0.09}, {"member": "(-1/-2)", "note": "-2 is never the stable charge. Its own record has further notes. HSE06's is over 2.5."}, {"member": "(-2/-3)", "note": "-2 is never the stable charge. Its own record has further notes. HSE06's is over 2.5."}]}]}